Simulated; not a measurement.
{"formula": "ZnInGaSe2S2", "space_group": "C2", "property": "electric field gradients and quadrupole couplings", "method": {"name": "r²SCAN", "program": "dft", "known_error": "In our tests on 74 crystals, 83 quadrupole couplings of various elements lay typically 10% from the measured ones, and within 25% four times in five, though small ones can be far off."}, "notes": ["The gradients are for atoms at rest. Vzz is the tensor's principal value of largest size. A coupling is the size of eQVzz/h, for the isotope's tabulated quadrupole moment Q (Stone, IAEA, INDC(NDS)-0833, 2021).", "Spin–orbit coupling is left out, which can move the gradients at and beside In. In our tests it moved some heavy elements' by next to nothing, and Bi's in Bi₂Se₃ by over half.", "The remaining notes are on the crystal's structure and ground state.", "The gap in r²SCAN is typically 20 to 30% too narrow, by our tests."], "values": {"sites": {"Zn": {"Vzz_1e21_V_per_m2": 1.1, "asymmetry": 0.78, "isotope": "67Zn", "quadrupole_coupling_size_MHz": 3.25, "highest_NQR_line_MHz": 0.892}, "In": {"Vzz_1e21_V_per_m2": -2.13, "asymmetry": 0.16, "isotope": "115In", "quadrupole_coupling_size_MHz": 39.8, "highest_NQR_line_MHz": 6.62}, "Ga": {"Vzz_1e21_V_per_m2": 0.55, "asymmetry": 0.75, "Vzz_axis": "along b", "isotope": "69Ga", "quadrupole_coupling_size_MHz": 2.28, "highest_NQR_line_MHz": 1.24}, "Se": {"Vzz_1e21_V_per_m2": -19.2, "asymmetry": 0.42}, "S": {"Vzz_1e21_V_per_m2": -10.0, "asymmetry": 0.38, "isotope": "33S", "quadrupole_coupling_size_MHz": 16.8, "highest_NQR_line_MHz": 8.59}}}, "structure": {"cell": {"a": 7.875, "b": 10.731, "c": 5.643, "beta": 134.23}, "sites": [["Zn", "2a", 0, 0, 0], ["In", "2a", 0, 0.5042, 0], ["Ga", "2b", 0, 0.7602, 0.5], ["Se", "4c", 0.2279, 0.1433, 0.4767], ["S", "4c", 0.2326, 0.8715, 0.9844]], "relaxed_in": "r²SCAN", "starting_structure": "a calculated one from the Open Quantum Materials Database"}, "ground_state": {"method": "r²SCAN", "program": "dft", "energy_above_hull_meV_per_atom": 18, "magnetic_order": "none"}, "notes_on_the_results": {"notes": ["By Löwdin's projections, Ga's p orbital along the axis of Vzz holds 0.58 electrons, and the two across it 0.57 each on average. These counts move charge from anions to cations, so they compare only between sites with like neighbours, and to about 0.03 electron. In our tests an imbalance of under 0.2 electron followed the gradient poorly."]}, "run_times": {"this_property": ["r²SCAN single point with electric field gradients (7 atoms, 245 k-points): 36 s on 4 vCPUs (AMD EPYC).", "r²SCAN single point (7 atoms, 245 k-points): 31 s on 4 vCPUs (AMD EPYC).", "Together these used 4.5 vCPU-minutes."]}}